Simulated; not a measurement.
{"formula": "YTiIr2", "space_group": "Fm-3m", "property": "optical response and colour of a metal", "method": {"name": "r²SCAN", "program": "dft", "known_error": "In our tests on 21 metals, its reflectance near 633 nm missed the measured one by 4 percentage points in the median, but by 19 to 28 in copper, TiN and AuAl₂, and in an earlier test by 38 in VN."}, "notes": ["The spectrum is that of independent particles, without local fields or spin–orbit coupling. The free electrons' damping isn't calculated, but taken as 0.1 eV. The transitions between bands are smeared by 0.1 eV, and their lifetimes, which would smooth peaks and dips, are left out.", "A reflectance is a flat surface's at normal incidence, and the colour is that of its mirror reflection in daylight. They and ε are means over polarisations. The film is free-standing and has that mean ε, and the sunlight is AM1.5G. The sphere is far smaller than the wavelength, and a value for a range is a mean over photon energy. The dip is the lowest clear local minimum from 390 to 750 nm, and its place is only rough.", "These are the figures of the magnetic order that is given, and can change much with that order. The plasma energy and colour can be far off if the moments are false.", "The lowest plasmon is taken as the first energy at which ε₁ rises through zero with an ε₂ under 2, or under 5 if that zero is sharp. The strongest peak of energy loss can lie far higher. Over 8 eV ε₁ often grazes zero, so the plasmon can be many eV wide, and another zero could have counted. Its energy hasn't been tested against measurement."], "caution": "The crystal's structure or ground state is in some doubt; see the notes after the results.", "structure": {"cell": {"a": 6.529}, "sites": [["Y", "4a", 0, 0, 0], ["Ti", "4b", 0.5, 0.5, 0.5], ["Ir", "8c", 0.25, 0.25, 0.25]], "relaxed_in": "r²SCAN", "starting_structure": "a guess, made by putting other elements into a known structure and scaling its cell"}, "values": {"unscreened_plasma_energy_of_free_electrons_eV": 4.63, "lowest_plasmon_eV": 13.22, "interband_onset_eV": null, "reflectance_percent": {"450 nm": 42, "550 nm": 44, "633 nm": 56, "650 nm": 59}, "permittivity_at_633_nm": {"ε1": -4.9, "ε2": 14}, "dip_in_reflectance": {"wavelength_nm": 480, "reflectance_percent": 40}, "interband_ε2": {"0.5 eV": 70, "0.75 eV": 55, "1 eV": 43, "1.25 eV": 35, "1.5 eV": 24, "2 eV": 13, "3 eV": 15, "5 eV": 9.4}, "plasmonic_quality_−ε1/ε2_at_633_nm": 0.35, "colour_CIELAB": {"L*": 73, "a*": 8, "b*": 4, "C*": 9}, "sunlight_absorbed_by_an_opaque_piece_percent": 40, "daylight_through_a_10_nm_film_percent": 34, "absorption_of_a_small_sphere_in_water_um2_per_um3": {"400 to 700 nm": 15, "700 to 1350 nm": 4.8}, "mean_interband_ε2_from_800_to_2500_nm": 44}, "ground_state": {"method": "r²SCAN", "program": "dft", "energy_above_hull_meV_per_atom": 290, "magnetic_order": "ferromagnetic", "kind_of_order_is_decided_in_this_method": false}, "notes_on_the_results": {"notes": ["The mean ε₁ first rises through zero at 2.18 eV, but with an ε₂ of 12 that is too damped to count as a plasmon. The lowest zero that is sharp, or has little loss, is the plasmon at 13.22 eV.", "Up to 8 eV, the mean ε₂ of the transitions between bands has a local peak of 21 at 3.8 eV. It is already over 1 at 0.3 eV, the lowest energy that is looked at, so no onset is given. A clear window, in which it stays under 1 just above the plasmon, is looked for only where the plasmon lies under 5 eV.", "Between 0.5 and 5 eV, a small sphere of it in water absorbs with its most prominent peak at 2.13 eV, where its cross-section for each volume is 18 μm² per μm³ and ε is −0.94 + 12i. By 5 eV that cross-section has risen further, to 57. The sphere's plasmon needs ε₁ near −3.5 and a small ε₂.", "The remaining notes are on the crystal's structure and ground state.", "The magnetic order is undecided, since the lowest states are too close to rank with confidence. DFT often gives a metal weak moments that the real one lacks, so this one's may not be real.", "The moments vanish in a run with spin–orbit coupling, so the magnetic order that is given may exist only without it."]}, "run_times": {"this_property": ["r²SCAN single point with independent-particle optics (4 atoms, 15×15×15 k-mesh, 73 bands, k·p interpolation between the k-points, spin-polarised): 82 s on 4 vCPUs (AMD EPYC)."]}}